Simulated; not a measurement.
{"formula": "ZnPt2RhO6", "space_group": "Cmmm", "property": "magnetic moments under pressure", "method": {"name": "r²SCAN, from cells of slightly less and more volume with the shape and atoms relaxed, at 0 K", "program": "dft", "known_error": "In our tests of r²SCAN on three strongly magnetic metals, the net moment's fall with pressure was within 12% of the measured one in two of them, but three times too small in YFe₂, and in 29 crystals whose d ln m/d ln V was 1 or more, another meta-GGA found no magnetic order in half, and typically differed by a factor of two in the rest."}, "notes": ["The values leave out spin–orbit coupling.", "The remaining notes are on the crystal's structure and ground state.", "Without a U, r²SCAN can turn an insulating oxide or halide with moments into a metal.", "r²SCAN can give a metal moments that are too large, or that the real one lacks, and can choose the wrong order."], "caution": "The crystal's structure or ground state is in some doubt; see the notes after the results.", "values": {"log_moment_slope_with_log_volume": null, "hydrostatic_bulk_modulus_GPa": 218}, "structure": {"cell": {"a": 7.1, "b": 10.022, "c": 3.121}, "sites": [["Zn", "2a", 0, 0, 0], ["Pt", "4f", 0.25, 0.25, 0.5], ["Rh", "2b", 0.5, 0, 0], ["O", "4j", 0, 0.1487, 0.5], ["O", "8p", 0.2067, 0.3719, 0]], "relaxed_in": "r²SCAN", "starting_structure": "a calculated one from the Open Quantum Materials Database"}, "ground_state": {"method": "r²SCAN", "program": "dft", "energy_above_hull_meV_per_atom": 69, "magnetic_order": "ferromagnetic", "kind_of_order_is_decided_in_this_method": false}, "notes_on_the_results": {"notes": ["With 2% less and more volume (steps of 0.02 in ln V), and the shape and atoms relaxed, in the same magnetic order, the pressure changes by +4.56 and −4.17 GPa, which is a bulk modulus of 218 GPa. Each 1% of volume changes a by 0.36%, b by 0.28% and c by 0.36%.", "The moments are too weak for a slope, at 0.045 μB per atom. From the squeezed cell to the stretched one, the integral of the spin density's size is 0.044, 0.045 and 0.045 μB per atom.", "The remaining notes are on the crystal's structure and ground state.", "The magnetic order is undecided, since the lowest states are too close to rank with confidence."]}, "run_times": {"this_property": ["r²SCAN relaxation in a fixed cell, 6 runs (10 atoms, 784 k-points, spin-polarised): from 10 s (1 step) to 45 s (4 steps) on 16 vCPUs, summing to 2.2 min."]}}